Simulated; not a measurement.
{"formula": "CaZrP", "space_group": "P4/nmm", "property": "optical response and colour of a metal", "method": {"name": "r²SCAN", "program": "dft", "known_error": "In our tests on 21 metals, its reflectance near 633 nm missed the measured one by 4 percentage points in the median, but by 19 to 28 in copper, TiN and AuAl₂, and in an earlier test by 38 in VN."}, "notes": ["The spectrum is that of independent particles, without local fields or spin–orbit coupling. The free electrons' damping isn't calculated, but taken as 0.1 eV. The transitions between bands are smeared by 0.1 eV, and their lifetimes, which would smooth peaks and dips, are left out.", "A reflectance is a flat surface's at normal incidence, and the colour is that of its mirror reflection in daylight. They and ε are means over polarisations. The film is free-standing and has that mean ε, and the sunlight is AM1.5G. The sphere is far smaller than the wavelength, and a value for a range is a mean over photon energy. The dip is the lowest clear local minimum from 390 to 750 nm, and its place is only rough.", "The lowest plasmon is taken as the first energy at which ε₁ rises through zero with an ε₂ under 2, or under 5 if that zero is sharp. The strongest peak of energy loss can lie far higher. Over 8 eV ε₁ often grazes zero, so the plasmon can be many eV wide, and another zero could have counted. Its energy hasn't been tested against measurement."], "structure": {"origin_choice": 2, "cell": {"a": 4.137, "c": 7.745}, "sites": [["Ca", "2c", 0.25, 0.25, 0.3521], ["Zr", "2a", 0.75, 0.25, 0], ["P", "2c", 0.25, 0.25, 0.7496]], "relaxed_in": "r²SCAN", "starting_structure": "a calculated one from the Alexandria database"}, "values": {"unscreened_plasma_energy_of_free_electrons_eV": 3.02, "least_unscreened_plasma_energy_over_polarisations_eV": 0.73, "polarisation_of_plasmon_and_onset": "across c", "lowest_plasmon_eV": 15.89, "interband_onset_eV": 0.54, "reflectance_percent": {"450 nm": 32, "550 nm": 30, "633 nm": 39, "650 nm": 40}, "permittivity_at_633_nm": {"ε1": 2.6, "ε2": 10}, "dip_in_reflectance": {"wavelength_nm": 560, "reflectance_percent": 30}, "interband_ε2": {"0.5 eV": 0.49, "0.75 eV": 7.3, "1 eV": 12, "1.25 eV": 14, "1.5 eV": 14, "2 eV": 9.2, "3 eV": 9.8, "5 eV": 9.0}, "colour_CIELAB": {"L*": 64, "a*": 4, "b*": -1, "C*": 4}, "sunlight_absorbed_by_an_opaque_piece_percent": 59, "daylight_through_a_10_nm_film_percent": 47, "width_of_hyperbolic_range_eV": 0.31, "absorption_of_a_small_sphere_in_water_um2_per_um3": {"400 to 700 nm": 13, "700 to 1350 nm": 6.2}, "mean_interband_ε2_from_800_to_2500_nm": 10}, "ground_state": {"method": "r²SCAN", "program": "dft", "energy_above_hull_meV_per_atom": 97, "magnetic_order": "none"}, "notes_on_the_results": {"notes": ["The free electrons' plasma energy is 3.02 eV (3.7 across c and 0.7 along c). The plasmon is given for light polarised across c, where the crystal conducts best. That polarisation's ε₁ first rises through zero at 0.69 eV, but with an ε₂ of 10 that is too damped to count as a plasmon. The lowest zero that is sharp, or has little loss, is the plasmon at 15.89 eV.", "Up to 8 eV, the mean ε₂ of the transitions between bands has local peaks of 17 at 1.4 eV and 14 at 3.7 eV. For light polarised across c, the ε₂ of the transitions between bands first reaches 1 at 0.54 eV. A clear window, in which it stays under 1 just above the plasmon, is looked for only where the plasmon lies under 5 eV.", "At 633 nm, by axis, ε is 1.3 + 12i across c and 5.1 + 7.3i along c. Depending on the polarisation, it reflects 43% across c and 30% along c, a contrast of 12 points by the unrounded values.", "Between 0.5 and 5 eV, a small sphere of it in water absorbs with its most prominent peak at 2.06 eV, where its cross-section for each volume is 16 μm² per μm³ and ε is 2.1 + 9.0i for the polarisation that absorbs most. By 5 eV that cross-section has risen further, to 49. The sphere's plasmon needs ε₁ near −3.5 and a small ε₂.", "From 0.3 eV, the lowest energy that is looked at, to 0.61 eV the crystal is hyperbolic: ε₁ is negative for one polarisation and positive for another, and in both larger in size than ε₂. The loss matters least at 0.42 eV, where ε is −50 + 17i across c and 14 + 0.95i along c. Its upper end is set by the negative ε₁, and just beyond it ε is −7.6 + 8.5i across c."]}, "run_times": {"this_property": ["r²SCAN single point with independent-particle optics (6 atoms, 432 k-points, 86 bands, k·p interpolation between the k-points): 65 s on 4 vCPUs (Intel Xeon)."]}}